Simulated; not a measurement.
{"formula": "Fe3(AsO4)2(O2)4", "space_group": "P-1", "property": "orbital make-up of the electronic states", "method": {"name": "r²SCAN+U (U = 2.5 eV on Fe), with Löwdin's projections of the states", "program": "our DFT code", "known_error": "In our tests on eleven compounds of Cr to Ni, VASP's U, which acts on other orbitals than our DFT code's, gave the d states 1 to 9 points more of the valence edge, in one made the lowest empty state another band's, and moved the d states' centre up by up to 0.4 eV and the anion's p down by up to 0.6 in the five where those were compared, while another choice of orbitals often changes a share by 10 to 60% of itself."}, "notes": ["Our DFT code projects the states on free atoms' orbitals, made orthogonal by Löwdin's method, and our own script averages over energy, so counts and shares are approximate.", "A shell's centre is the mean energy of the middle 80% of its filled states, over all its element's atoms, and its marks are the means around their 10% and 90% points. Its count includes its share of the bonds, so a formally empty shell has one too.", "What a shell has below the lowest energy that is counted, as in the 2s bands of N, O and F, is left out, so its count can be short.", "Energies are from the valence-band top, and states are counted down to −12 eV, or −17 for As 4s. A shell may have gaps between its marks, so its centre is a mean and needn't be a level. Weight in a distant band can pull a mark far out, and the centre too.", "The U lowers the filled states of the shell that it acts on and raises the empty ones, so these figures depend on its size.", "The shares of the highest filled and the lowest empty state are means over any states that are degenerate with them. Those within 0.3 eV can differ, since a flatter band nearby can outweigh that state.", "The rest of the states lies in shells that aren't named, such as most elements' outer s, or in no orbital, as between the atoms. Most metals' empty p shells aren't projected on, so their neighbours' counts and shares take in part of that weight.", "The remaining notes are on the crystal's structure and ground state.", "A non-collinear magnetic order, of which none was calculated, may be lower.", "In our tests on oxides, the gap in r²SCAN with a U missed measured ones by 0.5 eV on average, and was about as often too wide as too narrow.", "r²SCAN+U can choose the wrong magnetic order, or give one to a crystal that really has none."], "caution": "The crystal's structure or ground state is in some doubt; see the notes after the results.", "values": {"filled_shells": {"Fe 3d": {"electrons_per_atom": 5.7, "centre_eV": -5.86, "lower_mark_eV": -7.9, "upper_mark_eV": -1.8}, "As 4s": {"electrons_per_atom": 0.5, "centre_eV": -9.56, "lower_mark_eV": -10.0, "upper_mark_eV": -6.9}, "As 4p": {"electrons_per_atom": 1.2, "centre_eV": -5.56, "lower_mark_eV": -7.4, "upper_mark_eV": -3.0}, "O 2p": {"electrons_per_atom": 4.5, "centre_eV": -4.13, "lower_mark_eV": -8.1, "upper_mark_eV": -1.1}}, "shares_within_0.3_eV_of_the_valence_band_top_percent": {"O 2p": 79, "Fe 3d": 18, "the rest": 3}, "shares_within_0.3_eV_of_the_conduction_band_bottom_percent": {"O 2p": 91, "Fe 3d": 7, "the rest": 2}, "shares_of_the_highest_filled_state_percent": {"O 2p": 65, "Fe 3d": 30, "the rest": 5}, "shares_of_the_lowest_empty_state_percent": {"O 2p": 96, "Fe 3d": 1, "the rest": 3}}, "structure": {"cell": {"a": 4.716, "b": 7.213, "c": 7.915, "alpha": 99.16, "beta": 93.34, "gamma": 102.89}, "sites": [["Fe", "1a", 0, 0, 0], ["Fe", "2i", 0.0314, 0.6545, 0.3898], ["As", "2i", 0.4514, 0.3097, 0.3147], ["O", "2i", 0.0222, 0.0841, 0.661], ["O", "2i", 0.082, 0.7128, 0.0294], ["O", "2i", 0.1484, 0.3831, 0.3873], ["O", "2i", 0.1898, 0.0887, 0.7962], ["O", "2i", 0.2298, 0.6982, 0.1595], ["O", "2i", 0.3257, 0.4964, 0.7403], ["O", "2i", 0.3478, 0.138, 0.1397], ["O", "2i", 0.3997, 0.7754, 0.5243]], "relaxed_in": "r²SCAN+U (U = 2.5 eV on Fe)", "starting_structure": "a calculated one from the Alexandria database"}, "ground_state": {"method": "r²SCAN+U", "program": "our DFT code", "energy_above_hull_meV_per_atom": 151, "magnetic_order": "antiferromagnetic", "kind_of_order_is_decided_in_this_method": null}, "notes_on_the_results": {"notes": ["The remaining notes are on the crystal's structure and ground state.", "The crystal's relaxation began in space group C2/m with 21 atoms in the primitive cell, and didn't keep that symmetry.", "Another structure of this formula, one from the Materials Project in space group P1, lies 9 meV per atom below the crystal.", "The crystal holds O₂ or O₃ units that are hardly reduced. They gain from oxygen's fitted energy without having reacted, so it looks more stable than it is.", "Against the structure on which the magnetic orders were first compared, the lowest one's relaxation strains the crystal by up to 3.2% and shifts atoms by up to 0.12 Å."]}, "run_times": {"this_property": ["Our DFT code, r²SCAN+U single point with density of states (42 atoms, 105 k-points, 384-point k-mesh for the density of states, spin-polarised): 13 min on 16 vCPUs (Intel Xeon)."]}}